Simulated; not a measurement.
{"formula": "AgCu5Cl12", "space_group": "P-1", "property": "magnetic ordering temperature, exchange couplings and magnons", "method": {"name": "r²SCAN+U+rVV10 (U = 3 eV on Cu) fit to collinear orders' energies, with a classical Monte Carlo", "program": "The DFT code and UppASD 6.0.2", "known_error": "Our tests had too few crystals with such spins to give its error."}, "notes": ["These values belong to the calculated collinear order, which may well not be the real one, and another order would have others.", "The couplings are from the energies of collinear orders, with the relaxed crystal held. 69 runs were made, in cells of up to 36 atoms. The k-meshes have 24 to 56 points.", "Without a U, this fit gave KCuF₃ five times its measured temperature, so with spins on Cu its temperatures may be far too high.", "The model leaves out anisotropy, which can hold a collinear order against a small gain.", "The Curie–Weiss temperature is much rougher than an ordering temperature, and can have the wrong sign where couplings compete.", "A coupling's neighbours are the number of such pairs that an atom of its first site has, on average.", "With the same couplings, quantum spins S would have mean-field and Curie–Weiss temperatures (S + 1)/S times as large as these classical ones.", "With a U the couplings and magnons may still be too strong. Classical spins order too low, which can hide that in the temperature.", "An element's sites are numbered as they come in the structure.", "The remaining notes are on the crystal's structure and ground state.", "r²SCAN+U+rVV10 can choose the wrong magnetic order, or give one to a crystal that really has none.", "Where Cu is beyond divalent, the gap and the moments can be false: r²SCAN with a U gave both to LaCuO₃, whose films are paramagnetic metals (Wang et al., arXiv:2504.07369, 2025)."], "caution": "The crystal's structure or ground state is in some doubt; see the notes after the results.", "structure": {"cell": {"a": 3.695, "b": 9.031, "c": 12.043, "alpha": 96.54, "beta": 74.74, "gamma": 97.07}, "sites": [["Ag", "1a", 0, 0, 0], ["Cu", "1f", 0.5, 0, 0.5], ["Cu", "2i", 0.1718, 0.3338, 0.4987], ["Cu", "2i", 0.2785, 0.6604, 0.0064], ["Cl", "2i", 0.2328, 0.8691, 0.1305], ["Cl", "2i", 0.2396, 0.1133, 0.3816], ["Cl", "2i", 0.2811, 0.451, 0.8812], ["Cl", "2i", 0.0988, 0.5523, 0.6176], ["Cl", "2i", 0.1731, 0.2332, 0.1136], ["Cl", "2i", 0.5504, 0.7783, 0.3857]], "relaxed_in": "r²SCAN+U+rVV10 (U = 3 eV on Cu)", "starting_structure": "a calculated one from the Alexandria database"}, "values": {"curie_temperature_K": null, "mean_field_temperature_K": null, "curie_weiss_temperature_K": 30, "model_keeps_the_order": false, "magnon_bandwidth_meV": null, "mean_spins_with_what_they_induce_μB": {"Ag": 1.0, "Cu1": 1.0, "Cu2": 1.0, "Cu3": 1.0}, "chief_couplings": [{"pair": "Cu3–Cu3", "distance_Å": 3.35, "neighbours": 1, "spins": "parallel", "J_meV": 6.48}, {"pair": "Ag–Cu3", "distance_Å": 3.37, "neighbours": 2, "spins": "parallel", "J_meV": 6.57}, {"pair": "Ag–Cu3", "distance_Å": 3.8, "neighbours": 2, "spins": "parallel", "J_meV": 3.87}, {"pair": "Ag–Cu3", "distance_Å": 6.81, "neighbours": 2, "spins": "parallel", "J_meV": -3.46}, {"pair": "Cu1–Cu2", "distance_Å": 3.39, "neighbours": 2, "spins": "parallel", "J_meV": 7.76}, {"pair": "Cu1–Cu2", "distance_Å": 6.78, "neighbours": 2, "spins": "parallel", "J_meV": -4.23}, {"pair": "Cu2–Cu2", "distance_Å": 3.39, "neighbours": 1, "spins": "parallel", "J_meV": 7.69}, {"pair": "Cu2–Cu2", "distance_Å": 6.78, "neighbours": 1, "spins": "parallel", "J_meV": -4.59}, {"pair": "Cu1–Cu3", "distance_Å": 6.48, "neighbours": 2, "spins": "opposed", "J_meV": -0.58}, {"pair": "Cu2–Cu3", "distance_Å": 6.68, "neighbours": 1, "spins": "opposed", "J_meV": -1.1}, {"pair": "Cu2–Cu3", "distance_Å": 6.72, "neighbours": 1, "spins": "opposed", "J_meV": -0.61}, {"pair": "Cu2–Cu3", "distance_Å": 6.78, "neighbours": 1, "spins": "opposed", "J_meV": -0.6}, {"pair": "Cu2–Cu3", "distance_Å": 6.82, "neighbours": 1, "spins": "opposed", "J_meV": 0.57}, {"pair": "Ag–Cu2", "distance_Å": 7.17, "neighbours": 2, "spins": "opposed", "J_meV": -1.37}]}, "ground_state": {"method": "r²SCAN+U+rVV10", "program": "dft", "energy_above_hull_meV_per_atom": 19, "magnetic_order": "ferrimagnetic"}, "notes_on_the_results": {"notes": ["They are fitted to E = −Σ J e·e over pairs of unit vectors, so a positive J favours parallel spins. There are 38 couplings, out to 7.3 Å, which take in those of longer bonds. Of the couplings, 24 are too small to tell from none, and taken as none. The fit has no separate term for 13 bonds within that reach, the shortest at 5.96 Å, so their couplings are either missing or taken in by others. The model lacks a coupling between spins two steps apart along a row of neighbours, at 7.4 Å, which no order in a merely doubled cell can show. The fit misses the energies by 0.56 meV per spin, where those energies span 19 meV per spin. So large a misfit could hide weak couplings that matter, so the results are rough. Divalent silver is like divalent copper, for which KCuF₃ came out over four times too warm, and it has hardly been tested here.", "All of one atom's couplings add up to: Ag +16.7, Cu1 +8.23, Cu2 +9.75, Cu3 +15.8 meV. In such a sum each counts as positive where it favours this order. In the model, parallel spins lie 2.5 meV per spin above this order, with the structure held.", "Cooled in UppASD, the model ends in a spiral or canted state, 2.2 meV per spin below this order. That gain is 25.7% of the cooled state's energy. In that state the Cu1–Cu2 pairs at 6.78 Å that are parallel in this order have a mean cosine of −0.50, and the Ag–Cu3 pairs at 6.81 Å that are parallel in this order have a mean cosine of −0.79.", "In a classical Monte Carlo (UppASD) the cooled state orders at 31 K, against 75 K in mean field. Since that state isn't the collinear order that was calculated, neither of its temperatures is given as a value.", "The remaining notes are on the crystal's structure and ground state.", "The crystal's relaxation moved far from the starting structure.", "The crystal has moments on Ag, which has no U, and in our tests on such compounds the gap in r²SCAN+U+rVV10 was typically a third of HSE06's."]}, "run_times": {"this_property": ["r²SCAN+U+rVV10 single point, 69 runs (spin-polarised): from 14 s (18 atoms, 56 k-points) to 2.1 min (36 atoms, 30 k-points) on 16 vCPUs, summing to 60 min.", "UppASD, classical Heisenberg Monte Carlo temperature scan with the model's ground state (6 spins and 25 couplings per cell, supercells of some thousands of spins): 41 s on 16 vCPUs (AMD EPYC).", "Together these used 16 vCPU-hours."]}}